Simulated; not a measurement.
{"formula": "NaSnVCl6", "space_group": "P-31c", "property": "relaxed structure and formation energy", "method": {"name": "r²SCAN+U+rVV10 (U = 1 eV on V)", "program": "dft", "known_error": "On oxides and halides with a U in our tests, it missed measured formation enthalpies by 0.03 eV per atom and volumes by 2% on average. Its competing phases and elements may have used any of our builds. Put on one zero, their energies agreed within 0.13 meV per atom in nine of ten, but about one magnetic run in fifty ended in another state."}, "notes": ["A learned potential took the relaxation's first steps, and DFT finished it. No distortion of lower symmetry was looked for, except any that an order of spins or orbitals brings, so the crystal may be unstable against one.", "The values with spin–orbit coupling rest on a further run, with no atom moved and the spins started along c. All the others leave it out.", "The hull is built from a list of measured and predicted phases of these elements, in the same method. Most of those were relaxed by a learned potential and then loosely by DFT, which in a few left the potential's cell as it was.", "The energies of the metals with a U, and of O₂, F₂ and Cl₂, each have a shift that is fitted to measured formation enthalpies.", "The formation energy is relative to bcc Na, grey Sn, V's fitted energy and Cl₂'s fitted energy.", "Our list of phases has no other structure of this formula, so none was compared.", "In our tests on five chlorides and bromides, the gap in r²SCAN with a U was up to 1.5 eV too narrow.", "r²SCAN+U+rVV10 can choose the wrong magnetic order, or give one to a crystal that really has none."], "caution": "Some of these results are doubtful; see the notes after them.", "values": {"formation_energy_eV_per_atom": -1.471, "energy_above_hull_meV_per_atom": 55, "band_gap_eV": 1.08, "gap_is_direct": true, "least_direct_gap_eV": 1.08, "density_g_per_cm3": 3.0, "volume_Å3_per_atom": 24.91, "magnetic_order": "antiferromagnetic", "kind_of_order_is_decided_in_this_method": false, "net_moment_μB_per_formula_unit": 0.0, "formation_energy_with_spin_orbit_eV_per_atom": -1.467, "band_gap_with_spin_orbit_eV": 1.08, "dimensions_of_bonding": 3, "is_polar": false, "nearest_neighbours_Å": {"V–Cl": 2.4, "Na–Cl": 2.71, "Sn–Cl": 2.84}, "neighbours": {"Na": "6 Cl at 2.71 Å [NaCl₆ octahedron, angles 76 to 96°]", "Sn": "6 Cl at 2.84 Å [SnCl₆ octahedron, angles 87 to 93°]", "V": "6 Cl at 2.40 Å [VCl₆ octahedron]", "Cl": "1 V at 2.40 Å, 1 Na at 2.71 Å and 1 Sn at 2.84 Å"}, "shortest_distances_of_other_pairs_Å": {"Na–V": 3.85}, "lowest_mixture_of_other_formulas": [{"formula": "Na2SnCl6", "space_group": "P2_1/c", "share_of_atoms": 0.5, "formation_energy_eV_per_atom": -1.588, "structure_is_by_analogy": true}, {"formula": "VCl2", "space_group": "P-3m1", "share_of_atoms": 0.333, "formation_energy_eV_per_atom": -1.623, "structure_is_from": "the Materials Project"}, {"formula": "SnCl2", "space_group": "Pnma", "share_of_atoms": 0.167, "formation_energy_eV_per_atom": -1.144, "structure_is_from": "the Materials Project"}], "energy_above_that_mixture_meV_per_atom": 55}, "structure": {"cell": {"a": 6.662, "c": 11.666}, "sites": [["Na", "2c", "1/3", "2/3", 0.25], ["Sn", "2b", 0, 0, 0], ["V", "2d", "2/3", "1/3", 0.25], ["Cl", "12i", 0.0363, 0.3748, 0.6317]], "relaxed_in": "r²SCAN+U+rVV10 (U = 1 eV on V)", "before_relaxation": {"source": "a calculated one from the Alexandria database", "space_group": "P-31c", "cell": {"a": 6.744, "c": 11.825}, "sites": [["Na", "2c", "1/3", "2/3", 0.25], ["Sn", "2b", 0, 0, 0], ["V", "2d", "2/3", "1/3", 0.25], ["Cl", "12i", 0.042, 0.3771, 0.6323]]}}, "notes_on_the_results": {"notes": ["The lowest orders that were compared lie within 1 meV per magnetic atom of each other, so in this method the crystal would order only below about 10 K, if at all, unless other pairs of spins couple more strongly.", "Through its 6 Cl, Na shares edges with 3 V, and corners with 6 Sn. Through its 6 Cl, Sn shares corners with 6 Na and 6 V. Through its 6 Cl, V shares edges with 3 Na, and corners with 6 Sn.", "The magnetic order is undecided, since the lowest states are too close to rank with confidence.", "The gap depends on the order: in r²SCAN+U+rVV10 and on the same k-points, another state, with a net moment of 2.0 μB per formula unit, has a gap that is 0.14 eV narrower.", "Occupations of the d shells' natural orbitals, out of 1 for each spin, with U = 1 eV on V: V, majority 0.99 × 2, 0.28 × 2, 0.13 and minority 0.23 × 2, 0.09, 0.07 × 2.", "The electrons with a U may settle in several states, and this is the lowest that a search found in this cell.", "The band gap is direct, at Γ."]}, "run_times": {"relaxation_and_ground_state": ["The learned potential PET-OMat, first guess at the structure, which DFT may not use (18 atoms): 8 s on 4 vCPUs (Intel Xeon).", "r²SCAN+U+rVV10 single point (18 atoms, 32 k-points, spin-polarised): 70 s on 4 vCPUs (Intel Xeon).", "r²SCAN+U+rVV10 search for the lowest filling of the orbitals, 2 runs (18 atoms, 12 k-points, spin-polarised, light settings): 38 s to 5.4 min each on 4 vCPUs (Intel Xeon).", "r²SCAN+U+rVV10 single point, 7 runs (18 atoms): from 11 s (18 k-points, light settings) to 34 s (18 k-points, spin-polarised, light settings) on 4 vCPUs (Intel Xeon), summing to 2.8 min.", "r²SCAN+U+rVV10 single point, 6 runs (spin-polarised): from 5 s (36 atoms, 9 k-points, light settings) to 25 s (18 atoms, 144 k-points) on 16 vCPUs, summing to 90 s.", "r²SCAN+U+rVV10 relaxation (18 atoms, 32 k-points, spin-polarised, 5 steps): 14 s on 16 vCPUs (Intel Xeon).", "r²SCAN+U+rVV10 single point with band energies, 3 runs (18 atoms, spin-polarised): from 16 s (18 k-points, bands at 8 k-points) to 57 s (144 k-points, bands at 38 k-points) on 16 vCPUs (Intel Xeon), summing to 1.8 min.", "r²SCAN+U+rVV10+SOC single point with band energies (18 atoms, 18 k-points, bands at 8 k-points): 45 s on 16 vCPUs (Intel Xeon).", "Together these used 1.8 vCPU-hours."]}}